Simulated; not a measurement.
{"title": "H₂O breaking the Ge–Ge back bond of (*Ge)(*Si)Ge(OH)₂, with a second H₂O as the proton's relay, on Si₀.₅Ge₀.₅(100)-(2×1), with one H on each dimer atom (after 1 H₂O), at site 5", "sort": "cleavage of a back bond", "process": "chemical etching, by neutral molecules or atoms in a vacuum, with no ions, light or solvent", "equation": "(*Ge)(*Si)Ge(OH)₂ + H₂O(g) + H₂O(g) → (*Si)Ge(OH)₃ + *GeH + H₂O(g)", "notation": "A star marks an atom that is bound to the rest of the solid, a dot a dangling bond, and (g) one molecule or atom in the gas.", "surface": "Si₀.₅Ge₀.₅(100)-(2×1), with one H on each dimer atom. On the reacting Ge atom, OH took the place of H. The surface had already been through (*Ge)(*Si)(*SiH)Ge(OH) + H₂O(g) → (*Ge)(*Si)Ge(OH)₂ + *SiH₂. Each earlier step gave the lowest such product that a search found, whatever its barrier.", "molecules": ["H₂O, water"], "series": [{"series": "A molecule breaks one of a surface atom's bonds (the etchant: H₂O; the surface: Si₀.₅Ge₀.₅(100)-(2×1), with one H on each dimer atom; the site: 5; the bond: to *Ge (a back bond); the atom's end groups: (OH)₂; the atom's bonds to the solid: 2; the earlier steps: 1 × H₂O)", "what_changes": "the proton's relay", "here": "H₂O"}, {"series": "A molecule breaks one of a surface atom's bonds (the etchant: H₂O; the proton's relay: H₂O; the surface: Si₀.₅Ge₀.₅(100)-(2×1), with one H on each dimer atom; the site: 5; the atom's end groups: (OH)₂; the atom's bonds to the solid: 2; the earlier steps: 1 × H₂O; the kind of bond: one to the solid)", "what_changes": "the bond", "here": "to *Ge (a back bond)"}, {"series": "A molecule breaks one of a surface atom's bonds (the etchant: H₂O; the proton's relay: H₂O; the atom's end groups: (OH)₂; the atom's bonds to the solid: 2; the earlier steps: 1 × H₂O; the kind of bond: one to the solid)", "what_changes": "the surface and its site, and where an atom has unlike bonds the one that breaks", "here": "Si₀.₅Ge₀.₅(100)-(2×1), with one H on each dimer atom; site 5; (*Ge)(*Si)Ge(OH)₂; bond to *Ge (a back bond)"}, {"series": "A molecule breaks one of a surface atom's bonds (the etchant: H₂O; the proton's relay: H₂O; the surface: Si₀.₅Ge₀.₅(100)-(2×1), with one H on each dimer atom; the site: 5; the atom's end groups at first: (OH); the kind of bond: one to the solid; the earlier steps' gas: H₂O)", "what_changes": "the number of earlier steps on that atom, and where an atom has unlike bonds the one that breaks", "here": "1, (*Ge)(*Si)Ge(OH)₂, bond to *Ge (a back bond)"}], "method": {"slab": "The slab was cut from the bulk crystal, with 7 atomic layers and an H-capped back. The lowest 2 layers and their H are held. For this record DFT relaxed all but the 32 held atoms of the slab's 84 (Ge₂₈Si₂₈H₂₆O₂), in a periodic cell of 11.07 by 11.07 Å at 90° (1.22 nm²) that is 27.5 Å high. The cell's sides and the held atoms' places were set beforehand, with our DFT code, another plane-wave PAW code.", "dft": "Plane-wave PAW DFT in VASP 6.6.1, with a cutoff of 500 eV, a 2×2 mesh of k-points shifted from Γ by 0.5 and 0.5 of a step, Gaussian smearing of 0.01 eV and a dipole correction. Each gas is one molecule in a box, at the same cutoff. The PAW datasets are VASP's Ge_GW, Ge_d, H_GW, O_GW_new and Si, whose projectors are applied in real space on slabs. Of an element's two, the one with the d shell as valence is for its atoms in the bonds that the search named, those that leave, those bound to N, O or F before the step, and a gas's. Structures were converged on r²SCAN+rVV10's own forces, to 0.03 eV/Å unless a doubt says otherwise, by our optimiser, in which a learned potential only chooses the next point. Each energy is then a single point from a fresh start, with its total moment held at a whole number. Where a closed shell on a slab had orbitals that polarise easily, or a narrow gap, a start with opposed moments was tried too, and a triplet if that won, if the gap was narrow or, in r²SCAN+rVV10, if one atom had filled and empty levels close together. A molecule with a small gap was tried at other total moments. Other methods began from r²SCAN+rVV10's moments, and on a slab kept an open shell's total. The lowest state is given, and that search can miss a lower one. The values in HSE06-D3(BJ), rev-vdW-DF2 and RPBE are such single points on r²SCAN+rVV10's structures, and not those methods' own minima or saddles. RPBE has no dispersion term, so can put a state that dispersion binds, as it does a large adsorbed molecule, far too high. Short launches in RPBE start each run, seed its spins, and print the charges of r²SCAN+rVV10's orbitals, which they then hold still. Their energies and forces, of which VASP can warn, aren't used. HSE06's exact exchange is on VASP's coarser grid (PRECFOCK = Fast), which by an estimate puts about 1% of such cases off by 0.02 to 0.05 eV, or over 10% of a small value.", "search": "Paths were searched with the potential PET-MAD (PET-MAD-S 1.6, learned from r²SCAN without spin), with D3(BJ) added. From 1 choice of reacting atoms it relaxed 173 poses with the bonds half made, tried to climb from 24 of them to saddles, and drove the bonds from 16 other starts, and found 20 paths, repeats included. 4 of the lowest paths were then tried in DFT. The record gives one that runs downhill from the gas if there is one, and otherwise the lowest, preferring those without side reactions. Each saddle has a negative curvature in DFT, and was followed down on both sides. A lower path, or another reaction altogether, may exist. Any barrier between the gas and the path's start wasn't searched for in DFT. Beside those counts, a second search from 34 new starts, with another learned potential, offered DFT no further path. The lowest product was also sought by a second search, from new starts. Adsorbed forms were then sought again, by 236 relaxations on PET-MAD, this time also keeping those in which a proton passes to a base. DFT relaxed none of the new forms.", "clusters": "A value “on a cluster” is the slab's in HSE06-D3(BJ), plus the named method's less HSE06-D3(BJ)'s on H18Ge4O4Si2, which is cut from each structure around the reacting atoms, with H on its 11 cut bonds. A gas is its own cluster. Those runs are PySCF's, all-electron and scalar-relativistic (X2C), with density fitting and no counterpoise correction. The functionals are in x2c-TZVPPall with added diffuse functions, and the VV10 and rVV10 terms are evaluated on densities that were converged without them. Whatever the cluster leaves out, such as most of a molecule's binding by dispersion, stays the hybrid's. As a test of the cut, the change from r²SCAN+rVV10 to HSE06-D3(BJ) in the barrier differs by 0.00 eV between cluster and slab, or 0% of that value. In six steps of deposition, ωB97M-V's values on a cluster lay a mean 0.07 eV (6%) from its values on the whole slab in our DFT code, mostly binding more, and 0.19 eV (25%) for one adsorption.", "zero_point_terms": "They are harmonic, from the vibrations of 17 atoms at and around the reacting bonds, with all the others held. DFT's are from central differences of 0.03 Å, which soften the turning of an X–H, so that a free H₂'s or HF's reads up to about 200i cm⁻¹. "}, "known_errors": ["Where 17 saddles from the same search were set against experiments, mostly for small molecules on silicon and metals, r²SCAN+rVV10's energy from the gas was off by 0.38 eV on average (70% of their mean size), and too low in 16. Against seven measured activation energies of eliminations from silanes, halodisilanes and germanes in the gas, r²SCAN+rVV10 with zero-point terms was off by 0.18 eV on average (8%), and missed our mark on the changes between like reactions (0.28 eV off, or about 100% of their mean size). On those molecules ωB97M-V (7%) and CCSD(T) (5%) met our marks. The highest step of one atom's removal didn't predict the measured activation energies of eight whole etches of Si and SiO₂, and missed our mark. Three of those, all by halogens or their atoms, had a stage for which no path to a stable product was found, and the other five were off by 0.8 eV on average (about 80%). These checks, and any counts of repeated searches, are from calculations in our DFT code, another code. The quickest 26 of 28 steps that were searched afresh in both codes had the same sort of outcome, though in one a search found only a part of the path. Their r²SCAN+rVV10 barriers and other energies differed by a mean 0.018 eV (under 2%), and by at most 0.05 eV but for two reaction energies (0.13 and 0.28 eV), whose searches probably found different products. The other 2 weren't compared.", "In a random 44 steps with a whole barrier, a harder search from another seed moved that by a mean 0.04 eV (3%), and lowered no highest saddle by over 0.05 eV, but in two it found only a barrier 0.3 or 0.5 eV (5 or 48%) higher. Of eight with a partial or stray path, it lowered one by 1.05 eV (75% of those barriers' mean). Of 11 with no barrier, it gave a saddle in one. ", "Energies are electronic ones, extrapolated to no smearing, with no zero-point, thermal or entropy terms and no spin–orbit coupling. They hold for this slab and coverage, and the slab's size wasn't varied for this case.", "A lower adsorbed form may still lie nearby. ", "A surface that earlier steps prepared may not be in its lowest form. "], "doubts": ["The alloy is one random arrangement, with each layer half Ge and every dimer Si–Ge, whereas Ge gathers at a real face."], "reacting_bonds": {"mechanism_searched": "The reacting Ge atom gains OH, and the Ge atom from which it parts gains H. The proton goes by way of a second H₂O, which takes it and gives up one of its own.", "site_and_mechanism": "by a relay", "bonds_to_form": ["Ge54–O85", "O88–H86", "Ge46–H89"], "bonds_to_break": ["O85–H86", "O88–H89", "Ge54–Ge46"]}, "outcome": "One saddle was found on the path.", "values": [{"quantity": "barrier", "definition": "The energy of the saddle less that of the adsorbed complex. The path itself starts 0.20 eV above the latter, and no barrier between those two was calculated.", "eV": {"r²SCAN+rVV10": 2.17, "HSE06-D3(BJ)": 2.36, "rev-vdW-DF2": 2.19, "RPBE": 2.45, "ωB97M-V on a cluster": 2.4}, "agreement": "The slab's 3 methods with dispersion span 0.19 eV, or 9% of r²SCAN+rVV10's value.", "zero_point_term_to_add_eV": {"r²SCAN+rVV10": -0.15}}, {"quantity": "saddle's energy from the gas", "definition": "The energy of the saddle less that of the reactants apart. It's negative where the saddle lies below the gas's level.", "eV": {"r²SCAN+rVV10": 1.07, "HSE06-D3(BJ)": 1.34, "rev-vdW-DF2": 1.17, "RPBE": 2.04, "ωB97M-V on a cluster": 1.4}, "agreement": "The slab's 3 methods with dispersion agree on the sign, and span 0.27 eV, or 25% of r²SCAN+rVV10's value. RPBE, without dispersion, has the same sign as r²SCAN+rVV10.", "zero_point_term_to_add_eV": {"r²SCAN+rVV10": 0.06}}, {"quantity": "reverse barrier", "definition": "The energy of the saddle less that of the path's end.", "eV": {"r²SCAN+rVV10": 1.34, "HSE06-D3(BJ)": 1.4, "rev-vdW-DF2": 1.26, "RPBE": 1.43, "ωB97M-V on a cluster": 1.6}, "agreement": "The slab's 3 methods with dispersion span 0.14 eV, or 10% of r²SCAN+rVV10's value.", "zero_point_term_to_add_eV": {"r²SCAN+rVV10": -0.04}}, {"quantity": "adsorption energy", "definition": "The energy of the adsorbed complex less that of the reactants apart. It's negative where the gas binds, before it reacts. Only places near the reacting sites were searched.", "eV": {"r²SCAN+rVV10": -1.1, "HSE06-D3(BJ)": -1.03, "rev-vdW-DF2": -1.03, "RPBE": -0.41, "ωB97M-V on a cluster": -1.0}, "agreement": "The slab's 3 methods with dispersion agree on the sign, and span 0.07 eV, or 6% of r²SCAN+rVV10's value. RPBE, without dispersion, has the same sign as r²SCAN+rVV10.", "zero_point_term_to_add_eV": {"r²SCAN+rVV10": 0.21}}, {"quantity": "reaction energy", "definition": "The energy of the products apart less that of the reactants apart. It's negative where the step releases energy. The surface after was relaxed from this path's end, and may not be in its lowest form.", "eV": {"r²SCAN+rVV10": 0.23, "HSE06-D3(BJ)": 0.37, "rev-vdW-DF2": 0.35, "RPBE": 0.75, "ωB97M-V on a cluster": 0.22}, "agreement": "The slab's 3 methods with dispersion agree on the sign, and span 0.14 eV, or 61% of r²SCAN+rVV10's value. RPBE, without dispersion, has the same sign as r²SCAN+rVV10.", "zero_point_term_to_add_eV": {"r²SCAN+rVV10": 0.0}}, {"quantity": "reaction energy before anything leaves", "definition": "The energy of the path's end less that of the reactants apart.", "eV": {"r²SCAN+rVV10": -0.27, "HSE06-D3(BJ)": -0.07, "rev-vdW-DF2": -0.1, "RPBE": 0.61, "ωB97M-V on a cluster": -0.2}, "agreement": "The slab's 3 methods with dispersion agree on the sign, and span 0.20 eV, or 74% of r²SCAN+rVV10's value. RPBE, without dispersion, has the opposite sign to r²SCAN+rVV10.", "zero_point_term_to_add_eV": {"r²SCAN+rVV10": 0.1}}, {"quantity": "desorption energy of what leaves", "definition": "The energy of the products apart less that of the path's end. It includes the surface's relaxation afterwards, and no barrier to it was searched for.", "eV": {"r²SCAN+rVV10": 0.5, "HSE06-D3(BJ)": 0.44, "rev-vdW-DF2": 0.45, "RPBE": 0.15, "ωB97M-V on a cluster": 0.42}, "agreement": "The slab's 3 methods with dispersion agree on the sign, and span 0.06 eV, or 12% of r²SCAN+rVV10's value. RPBE, without dispersion, has the same sign as r²SCAN+rVV10.", "zero_point_term_to_add_eV": {"r²SCAN+rVV10": -0.1}}], "rate_constants": {"about": "log₁₀ of rates in s⁻¹ over one saddle at one site, by harmonic transition-state theory. Each takes its method's energies, and r²SCAN+rVV10's quantum vibrations of the atoms that the zero-point terms cover, with those under 50 cm⁻¹ raised to that. The spread is that of the methods with dispersion. It isn't the whole error, since tunnelling, other paths, anharmonic motion and the other atoms' entropy are left out. None is given where a barrier is too low for the theory, or from a molecule that the method binds by under 3kT. They haven't been checked against measurements, and aren't rates of growth or etching.", "tables": [{"of": "From the adsorbed complex over the saddle. The molecule can desorb instead, so this doesn't rank gases by how readily they react.", "rates": [{"celsius": 25, "log10_per_second": {"r²SCAN+rVV10": -22.4, "HSE06-D3(BJ)": -25.7, "rev-vdW-DF2": -22.9, "RPBE": -27.2, "ωB97M-V on a cluster": -26.4}, "spread_in_decades": 4.0}, {"celsius": 250, "log10_per_second": {"r²SCAN+rVV10": -7.9, "HSE06-D3(BJ)": -9.8, "rev-vdW-DF2": -8.2, "RPBE": -10.6, "ωB97M-V on a cluster": -10.2}, "spread_in_decades": 2.3}, {"celsius": 600, "log10_per_second": {"r²SCAN+rVV10": -0.2, "HSE06-D3(BJ)": -1.3, "rev-vdW-DF2": -0.3, "RPBE": null, "ωB97M-V on a cluster": -1.5}, "spread_in_decades": 1.3}]}, {"of": "Backwards from the path's end over the saddle. The molecule can desorb instead, so this doesn't rank gases by how readily they react.", "rates": [{"celsius": 25, "log10_per_second": {"r²SCAN+rVV10": -10.3, "HSE06-D3(BJ)": -11.5, "rev-vdW-DF2": -9.1, "RPBE": null, "ωB97M-V on a cluster": -14.8}, "spread_in_decades": 5.7}, {"celsius": 250, "log10_per_second": {"r²SCAN+rVV10": -1.0, "HSE06-D3(BJ)": -1.7, "rev-vdW-DF2": -0.3, "RPBE": null, "ωB97M-V on a cluster": -3.6}, "spread_in_decades": 3.3}, {"celsius": 600, "log10_per_second": {"r²SCAN+rVV10": 3.9, "HSE06-D3(BJ)": 3.5, "rev-vdW-DF2": 4.3, "RPBE": null, "ωB97M-V on a cluster": 2.4}, "spread_in_decades": 1.9}]}]}, "notes": ["A separate search over sites and conformers found no product of this equation alone that lies more than 0.05 eV below this path's."], "states": {"about": "All of these are r²SCAN+rVV10's, unless a key names another method. An atom's number is its place in the cell, and a bonded neighbour is any atom within about 1.3 times the sum of the covalent radii, which at a saddle can be a mere contact. Energies count from the surface before the step, with any arriving gas far away. An imaginary wavenumber is from DFT's curvature along a direction that the optimiser's model gave, so its size is roughly a lower limit. Stiff vibrations are the harmonic ones above 1300 cm⁻¹, of the atoms around the reacting bonds alone. A slab's gap and edges are those of the whole thin slab at its k-points, surface states and underside included, so they aren't the material's own. Those points omit Γ, so they can overstate even the slab's gap, and serve only to compare states. Where a molecule has no bound empty level, its LUMO is a state of its box. The dipole is the whole cell's, and is positive where its positive end is on top. Bader's charges are left out where their basins were doubtful, and on a slab with covalent bonds between like atoms, where their signs can mislead. Hirshfeld's are on another scale, and are usually several times smaller. ", "in_order": [{"state": "the surface before the step", "is": "a minimum", "lengths_Å": {"Ge54–Ge46": 2.44}, "stiff_vibrations_per_cm": [2166, 3718, 3775], "bonded_neighbours_Å": {"Ge46": "Si53 2.38, Ge38 2.44, Ge54 2.44, Ge33 2.45", "Ge54": "O82 1.79, O80 1.80, Si43 2.40, Ge46 2.44"}, "hirshfeld_charges_e": {"Ge46": -0.02, "Ge54": 0.31}, "gap_eV": {"r²SCAN+rVV10": 1.69, "HSE06-D3(BJ)": 2.09}, "band_edges_from_the_vacuum_eV": {"r²SCAN+rVV10": {"highest_filled": -5.06, "lowest_empty": -3.37}, "HSE06-D3(BJ)": {"highest_filled": -5.29, "lowest_empty": -3.2}}, "dipole_e_Å": -0.03}, {"state": "the first arriving gas", "is": "a molecule of H₂O", "lengths_Å": {"O85–H86": 0.96}, "stiff_vibrations_per_cm": [1629, 3778, 3882], "bonded_neighbours_Å": {"O85": "H86 0.96, H87 0.96", "H86": "O85 0.96"}, "hirshfeld_charges_e": {"O85": -0.31, "H86": 0.15}, "homo_lumo_gap_eV": {"r²SCAN+rVV10": 7.19, "HSE06-D3(BJ)": 7.95}}, {"state": "the second arriving gas", "is": "a molecule of H₂O", "lengths_Å": {"O88–H89": 0.96}, "stiff_vibrations_per_cm": [1629, 3778, 3882], "bonded_neighbours_Å": {"O88": "H89 0.96, H90 0.96", "H89": "O88 0.96"}, "hirshfeld_charges_e": {"O88": -0.31, "H89": 0.15}, "homo_lumo_gap_eV": {"r²SCAN+rVV10": 7.19, "HSE06-D3(BJ)": 7.95}}, {"state": "the adsorbed complex", "is": "a minimum off the path, the lowest that was found with the gas whole, which may lie at another site", "energy_eV": -1.1, "lengths_Å": {"O88–H86": 1.75, "O85–H86": 0.99, "O88–H89": 0.98, "O85–H84": 1.75, "H89–O80": 1.75}, "bonded_neighbours_Å": {"O80": "H81 0.97, Ge54 1.84", "H84": "O82 0.99", "O85": "H87 0.96, H86 0.99", "H86": "O85 0.99", "O88": "H90 0.96, H89 0.98", "H89": "O88 0.98"}, "hirshfeld_charges_e": {"O80": -0.27, "H84": 0.09, "O85": -0.25, "H86": 0.11, "O88": -0.26, "H89": 0.1}, "gap_eV": {"r²SCAN+rVV10": 1.73, "HSE06-D3(BJ)": 2.13}, "dipole_e_Å": 0.09}, {"state": "the path's start", "is": "a minimum", "energy_eV": -0.9, "lengths_Å": {"Ge54–O85": 3.51, "O88–H86": 1.89, "Ge46–H89": 4.05, "O85–H86": 0.98, "O88–H89": 0.98, "Ge54–Ge46": 2.44}}, {"state": "the saddle", "is": "a saddle", "energy_eV": 1.07, "lengths_Å": {"Ge54–O85": 1.84, "O88–H86": 1.03, "Ge46–H89": 1.87, "O85–H86": 1.54, "O88–H89": 1.22, "Ge54–Ge46": 3.68}, "angles_deg": {"H86–O85–Ge54": 101, "Ge46–Ge54–O85": 64, "O85–H86–O88": 149, "H89–O88–H86": 92, "O88–H89–Ge46": 160, "Ge54–Ge46–H89": 52}, "imaginary_wavenumber_per_cm": 798, "stiff_vibrations_per_cm": [1456, 1621, 2029, 2720, 3563, 3695, 3723, 3787], "bonded_neighbours_Å": {"Ge46": "H89 1.87, Si53 2.39, Ge38 2.44, Ge33 2.47", "Ge54": "O82 1.78, O80 1.79, O85 1.84, Si43 2.39", "O85": "H87 0.97, Ge54 1.84", "H86": "O88 1.03", "O88": "H90 0.98, H86 1.03, H89 1.22", "H89": "O88 1.22, Ge46 1.87"}, "hirshfeld_charges_e": {"Ge46": -0.07, "Ge54": 0.42, "O85": -0.26, "H86": 0.12, "O88": -0.14, "H89": 0.05}, "gap_eV": {"r²SCAN+rVV10": 1.57, "HSE06-D3(BJ)": 1.95}, "dipole_e_Å": 0.08}, {"state": "the path's end", "is": "a minimum", "energy_eV": -0.27, "lengths_Å": {"Ge54–O85": 1.81, "O88–H86": 0.97, "Ge46–H89": 1.54, "O85–H86": 1.93, "O88–H89": 3.48, "Ge54–Ge46": 3.75}, "stiff_vibrations_per_cm": [1612, 2055, 2146, 3450, 3566, 3683, 3785, 3830], "bonded_neighbours_Å": {"Ge46": "H89 1.54, Si53 2.36, Ge38 2.41, Ge33 2.44", "Ge54": "O82 1.76, O80 1.80, O85 1.81, Si43 2.40", "O85": "H87 0.97, Ge54 1.81", "H86": "O88 0.97", "O88": "H90 0.96, H86 0.97", "H89": "Ge46 1.54"}, "hirshfeld_charges_e": {"Ge46": 0.04, "Ge54": 0.44, "O85": -0.27, "H86": 0.11, "O88": -0.26, "H89": -0.07}, "gap_eV": {"r²SCAN+rVV10": 1.81, "HSE06-D3(BJ)": 2.21}, "dipole_e_Å": -0.18}, {"state": "the surface after the step", "is": "a minimum", "lengths_Å": {"Ge54–O85": 1.79, "Ge46–H89": 1.54, "Ge54–Ge46": 3.68}, "stiff_vibrations_per_cm": [2055, 2169, 3697, 3778, 3782], "bonded_neighbours_Å": {"Ge46": "H89 1.54, Si53 2.36, Ge38 2.41, Ge33 2.44", "Ge54": "O82 1.78, O85 1.79, O80 1.80, Si43 2.40", "O85": "H87 0.97, Ge54 1.79", "H89": "Ge46 1.54"}, "hirshfeld_charges_e": {"Ge46": 0.05, "Ge54": 0.43, "O85": -0.3, "H89": -0.07}, "gap_eV": {"r²SCAN+rVV10": 1.82, "HSE06-D3(BJ)": 2.22}, "band_edges_from_the_vacuum_eV": {"r²SCAN+rVV10": {"highest_filled": -5.04, "lowest_empty": -3.22}, "HSE06-D3(BJ)": {"highest_filled": -5.25, "lowest_empty": -3.04}}, "dipole_e_Å": 0.04}, {"state": "the leaving gas", "is": "a molecule of H₂O", "lengths_Å": {"O88–H86": 0.96}, "stiff_vibrations_per_cm": [1636, 3781, 3884], "bonded_neighbours_Å": {"H86": "O88 0.96", "O88": "H86 0.96, H90 0.96"}, "hirshfeld_charges_e": {"H86": 0.15, "O88": -0.31}, "homo_lumo_gap_eV": {"r²SCAN+rVV10": 7.2, "HSE06-D3(BJ)": 7.96}}]}, "structures": {"about": "Positions in Å of the reacting groups and the atoms that hold them, with the vacuum along +z. The minima and saddles are r²SCAN+rVV10's. The slab is periodic in its plane, so two bonded atoms may be printed a cell apart.", "the path's start": "Ge33 2.72 5.44 12.63; Ge38 0.05 8.35 12.45; Si43 4.16 9.80 13.79; Ge46 1.28 6.89 13.99; Si53 -0.59 6.04 15.18; Ge54 2.89 8.30 15.16; O80 4.13 7.16 15.84; O82 2.36 8.98 16.76; O85 2.33 5.10 16.50; H86 1.90 5.56 17.25; H87 3.12 5.65 16.36; O88 1.44 6.95 18.45; H89 1.68 7.74 17.93; H90 0.52 7.07 18.70", "the saddle": "Ge33 2.68 5.56 12.68; Ge38 0.02 8.34 12.45; Si43 4.25 9.77 13.86; Ge46 1.37 7.12 14.08; Si53 -0.55 6.01 14.97; Ge54 4.07 8.72 16.00; O80 5.74 8.54 16.61; O82 3.25 9.69 17.25; O85 3.64 7.00 16.47; H86 2.28 7.20 17.15; H87 4.41 6.65 16.94; O88 1.31 7.55 17.09; H89 1.37 7.63 15.87; H90 0.72 6.78 17.19", "the path's end": "Ge33 2.74 5.50 12.61; Ge38 -0.05 8.35 12.37; Si43 4.23 9.76 13.89; Ge46 1.23 6.96 13.86; Si53 -0.55 6.05 15.13; Ge54 3.91 8.57 15.95; O80 5.60 8.35 16.53; O82 3.04 9.54 17.14; O85 3.39 6.84 16.13; H86 1.91 6.97 17.37; H87 4.11 6.39 16.60; O88 1.42 7.49 18.04; H89 1.94 8.07 14.65; H90 0.49 7.31 17.89"}, "run_times": ["relaxations with the learned potential PET-MAD and D3(BJ), 2 runs (81 to 84 atoms): 46 to 292 s each on 8 vCPUs (AMD EPYC).", "search for the lowest product with the learned potential PET-MAD and D3(BJ), 3 runs (84 to 90 atoms): 371 to 473 s each on 16 vCPUs (AMD EPYC).", "search for the step's paths with the learned potential PET-MAD and D3(BJ) (90 atoms): 2,311 s on 16 vCPUs (Intel Xeon).", "starts for a second search with the learned potential PET-MAD and D3(BJ) (90 atoms): 300 s on 8 vCPUs (AMD EPYC).", "searches for saddles and their ends with a learned potential, and not DFT (90 atoms): 143 s on one shared H100.", "first guesses at the step's saddles with the learned potential PET-MAD and D3(BJ) (87 atoms): 229 s on 16 vCPUs (AMD EPYC).", "relaxations with a learned potential, and not DFT (87 atoms): 46 s on one shared H100.", "checks of the proposed structures with the learned potential PET-MAD and D3(BJ) (87 atoms): 22 s on 8 vCPUs (AMD EPYC).", "search for adsorbed complexes with the learned potential PET-MAD and D3(BJ), 2 runs (90 atoms): 474 to 722 s each on 16 vCPUs (AMD EPYC, Intel Xeon).", "single points of a molecule or a capped cluster in HSE06-D3(BJ), ωB97M-V, r²SCAN+rVV10, in a triple-zeta basis, in PySCF, 5 runs (22 to 28 atoms): 158 to 275 s each on 16 vCPUs (AMD EPYC, Intel Xeon).", "single points of a molecule or a capped cluster in HSE06-D3(BJ), ωB97M-V, r²SCAN+rVV10, in a triple-zeta basis, in PySCF, 2 runs (3 atoms): 12 to 15 s each on 8 vCPUs (AMD EPYC)."]}